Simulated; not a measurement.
{"formula": "Rb3TiF6", "space_group": "P-1", "property": "refractive index and optical absorption", "method": {"name": "r²SCAN+U by independent particles, moved to HSE06's gap, without excitons, local fields, phonons or spin–orbit coupling", "program": "dft", "known_error": "We have no test on magnets, and in our tests on 54 other crystals with direct gaps over 1.2 eV, it missed the refractive index measured below the gap by 3% on average."}, "notes": ["In a magnet one shift for all transitions is crude, and those within an ion's own shell, which colour many such crystals, are missing.", "The onsets share the error of HSE06's gap. In our tests on 44 magnetic insulators of 3d metals, HSE06 missed the measured gap, mostly an edge of absorption, by 0.7 eV on average, and was usually too wide.", "Coordinates of k are in the reciprocal axes of the conventional cell.", "The remaining notes are on the crystal's structure and ground state.", "In our tests on five chlorides and bromides, the gap in r²SCAN with a U was up to 1.5 eV too narrow. We have tested no fluoride, whose gap may be several eV too narrow.", "r²SCAN+U can choose the wrong magnetic order, or give one to a crystal that really has none.", "A U can give moments to a compound with one d electron that really has none, as it does the metal SrVO₃, and VO₂, whose ions really pair.", "With a U, an order of the d orbitals can distort a crystal far more than it really does."], "caution": "Some of these results are doubtful; see the notes after them.", "structure": {"cell": {"a": 6.154, "b": 6.293, "c": 6.532, "alpha": 61.9, "beta": 62.64, "gamma": 62.51}, "sites": [["Rb", "1a", 0, 0, 0], ["Rb", "2i", 0.257, 0.2365, 0.267], ["Ti", "1h", 0.5, 0.5, 0.5], ["F", "2i", 0.2103, 0.368, 0.6537], ["F", "2i", 0.2844, 0.7712, 0.6585], ["F", "2i", 0.3857, 0.7376, 0.2068]], "relaxed_in": "r²SCAN+U (U = 1.4 eV on Ti)", "starting_structure": "a calculated one from the Alexandria database"}, "values": {"refractive_index_at_long_wavelengths": 1.45, "electronic_permittivity": 2.11, "refractive_index_at_589_nm": 1.46, "birefringence_at_long_wavelengths": 0.007, "birefringence_at_589_nm": 0.007, "abbe_number": 83, "onset_of_direct_absorption_at_1_per_μm_eV": 8.11, "onset_above_band_gap_eV": 4.77, "onset_of_direct_absorption_at_10_per_μm_eV": 8.33, "direct_absorption_at_589_nm_per_μm": 0, "efficiency_of_an_ideal_solar_cell_0.5_μm_thick_by_direct_absorption_percent": 0.1}, "ground_state": {"method": "r²SCAN+U", "program": "dft", "energy_above_hull_meV_per_atom": 0, "magnetic_order": "ferromagnetic", "kind_of_order_is_decided_in_this_method": false}, "notes_on_the_results": {"notes": ["Every transition is moved up by 1.29 eV, which makes the least direct gap 3.36 eV, as in HSE06. The band gap in HSE06 is 3.34 eV, and without phonons nothing is absorbed between the two.", "The transition across r²SCAN+U's least direct gap, at the zone-boundary point k = (0, 0.5, 0.5), is forbidden or nearly so: its Kane energy 2|p|²/m is under 0.01 eV. No transition at that point up to 3.0 eV higher has a mean Kane energy of 1 eV.", "Direct absorption that is under 1 per μm, but can still matter in a thick piece, begins at the least direct gap of 3.36 eV.", "Some polarisation reaches 1 per μm at 7.03 eV, but from 7.91 to 8.08 eV none does, and only at 8.13 eV do they all. The first polarisation lies at 24° from c and the last at 55° from a, 57° apart. In between, the strongest absorption falls back to 0.76 per μm, at 8.01 eV.", "Up to 10 eV, the mean ε₂, smoothed by 0.1 eV, has peaks of 1.0 at 8.5 eV and 1.4 at 9.2 eV.", "A weaker band lies below the main absorption, and the onset at 1 per μm may be either's.", "The remaining notes are on the crystal's structure and ground state.", "The crystal's relaxation began in space group C2/m with 10 atoms in the primitive cell, and didn't keep that symmetry.", "The magnetic order is undecided, since the lowest states are too close to rank with confidence."]}, "run_times": {"this_property": ["HSE06 single point with band energies (10 atoms, 60 k-points, bands at 6 k-points, spin-polarised): 43 s on 16 vCPUs (AMD EPYC).", "r²SCAN+U single point with independent-particle optics (10 atoms, 6×6×6 k-mesh, 84 bands, k·p interpolation between the k-points, spin-polarised): 41 s on 16 vCPUs (AMD EPYC).", "r²SCAN+U single point with independent-particle optics (10 atoms, 6×6×6 k-mesh, 1 k-point for the optics, 22 empty bands, spin-polarised): 41 s on 16 vCPUs (AMD EPYC).", "Together these used 33 vCPU-minutes."]}}